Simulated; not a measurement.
{"formula": "TaV", "space_group": "Cmcm", "property": "orbital make-up of the electronic states", "method": {"name": "r²SCAN, with Löwdin's projections of the states", "program": "our DFT code", "known_error": "In our tests on 61 crystals, our DFT code and VASP agreed within 0.05 eV on a centre and 1 point on a share nine times in ten, but another choice of orbitals often changes a share by 10 to 60% of itself, and typically moves a centre by 0.1 eV, or by 0.3 for an early metal's d and 0.7 for a metal's p."}, "notes": ["Our DFT code projects the states on free atoms' orbitals, made orthogonal by Löwdin's method, and our own script averages over energy, so counts and shares are approximate.", "A shell's centre is the mean energy of the middle 80% of its filled states, over all its element's atoms, and its marks are the means around their 10% and 90% points. Its count includes its share of the bonds, so a formally empty shell has one too.", "Energies are from the Fermi level, and states are counted down to −17 eV. A shell may have gaps between its marks, so its centre is a mean and needn't be a level. Weight in a distant band can pull a mark far out, and the centre too.", "Densities of states are of both spins, and are converged to about 5%, except beside narrow peaks and in dips. Those at the Fermi level are averaged over about 0.1 eV, so beside a steep edge they take in its tail.", "The rest of the states lies in shells that aren't named, such as most elements' outer s, or in no orbital, as between the atoms. Most metals' empty p shells aren't projected on, so their neighbours' counts and shares take in part of that weight.", "These states are calculated without spin–orbit coupling, which would split Ta 5d."], "values": {"filled_shells": {"Ta 5d": {"electrons_per_atom": 4.1, "centre_eV": -1.66, "lower_mark_eV": -3.5, "upper_mark_eV": -0.5}, "V 3d": {"electrons_per_atom": 4.0, "centre_eV": -1.28, "lower_mark_eV": -3.2, "upper_mark_eV": -0.3}}, "states_at_the_fermi_level_per_eV_per_atom": 0.7, "mean_states_per_eV_per_atom_in_ranges_from_the_fermi_level": {"−1.5 to 0 eV": 1.72, "−0.3 to 0 eV": 1.13, "0 to 0.3 eV": 0.56, "0 to 1.5 eV": 0.73}, "shares_at_the_fermi_level_percent": {"V 3d": 55, "Ta 5d": 28, "the rest": 17}, "states_at_the_fermi_level_per_eV_per_atom_of_its_element": {"Ta 5d": 0.4, "V 3d": 0.77}}, "structure": {"cell": {"a": 5.114, "b": 9.035, "c": 8.226}, "sites": [["Ta", "4c", 0, 0.1732, 0.25], ["Ta", "8f", 0, 0.3348, 0.5617], ["V", "4a", 0, 0, 0], ["V", "8g", 0.2486, 0.4181, 0.25]], "relaxed_in": "r²SCAN", "starting_structure": "a calculated one from the Open Quantum Materials Database"}, "ground_state": {"method": "r²SCAN", "program": "our DFT code", "energy_above_hull_meV_per_atom": 40, "magnetic_order": "none"}, "notes_on_the_results": {"notes": ["Within 1.5 eV of the Fermi level the density of states, per eV and atom and averaged over about 0.1 eV, is highest (2.37) at −0.80 eV. It stays above half of that from −1.38 to −0.18 eV. Within 1.5 eV of the Fermi level it is lowest (0.44) at +0.50 eV.", "The remaining notes are on the crystal's structure and ground state.", "Another structure of this formula, one from OQMD in space group P6_3/mmc, lies 17 meV per atom below the crystal."]}, "run_times": {"this_property": ["Our DFT code, r²SCAN single point with density of states (12 atoms, 320 k-points, 1,800-point k-mesh for the density of states): 47 s on 16 vCPUs (Intel Xeon)."]}}